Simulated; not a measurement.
{"formula": "SrAuSi3", "space_group": "I4mm", "property": "relaxed structure and ground state", "method": {"name": "BLYP", "program": "dft", "in_general": "The crystal is relaxed with density functional theory in a plane-wave PAW code, using BLYP, a GGA functional, with spin. DFT starts from a learned potential's guess (PET-MAD or PET-OMat) where that lies near the starting structure, and from the starting structure too where the guess goes far. A few collinear magnetic orders are tried wherever a moment survives, and the relaxation keeps the starting symmetry unless such an order lowers it. All this is at 0 K, for perfectly ordered crystals, without zero-point energy, spin–orbit coupling, a Hubbard U or long-range dispersion forces."}, "values": {"volume_Å3_per_atom": 21.08, "density_g_per_cm3": 5.81, "formation_energy_eV_per_atom": -0.247, "band_gap_eV": 0.0, "magnetic_order": "none"}, "structure": {"cell": {"a": 4.552, "c": 10.171}, "sites": [["Sr", "2a", 0, 0, 0], ["Au", "2a", 0, 0, 0.3679], ["Si", "2a", 0, 0, 0.6245], ["Si", "4b", 0, 0.5, 0.2445]], "relaxed_in": "BLYP", "starting_structure": "a calculated one from the Materials Project", "before_relaxation": {"space_group": "I4mm", "cell": {"a": 4.428, "c": 9.91}, "sites": [["Sr", "2a", 0, 0, 0], ["Au", "2a", 0, 0, 0.3658], ["Si", "2a", 0, 0, 0.6205], ["Si", "4b", 0, 0.5, 0.2432]]}}, "notes_on_the_results": {"notes": ["Relaxed SrAuSi₃: space group I4mm, 5 atoms in the primitive cell, 21.08 Å³ per atom, 5.81 g/cm³", "Neighbours: Sr has 12 Si (4 at 3.37, 4 at 3.45 and 4 at 3.46 Å) and 4 Au at 3.49 Å [1 more Si at 3.82 Å]. Au has 5 Si (4 at 2.60 and 1 at 2.61 Å) and 4 Sr at 3.49 Å. Si1 has 4 Si at 2.58 Å, 1 Au at 2.61 Å and 4 Sr at 3.46 Å [1 more Sr at 3.82 Å]. Si2 has 2 Si at 2.58 Å, 2 Au at 2.60 Å and 4 Sr (2 at 3.37 and 2 at 3.45 Å) [4 more Si at 3.22 Å].", "Formation energy: −0.247 eV per atom, from fcc Sr (space group Fm-3m), fcc Au (space group Fm-3m) and Si (space group Fd-3m).", "Magnetism: no moments survive from a start with parallel spins.", "Band gap (BLYP): none, so it is a metal. The density of states at the Fermi level, averaged over about 0.1 eV, is 0.30 per eV per atom."]}, "run_times": {"this_calculation": ["BLYP single point, 4 runs (5 atoms): from 4 s (288 k-points, light settings) to 9 s (864 k-points) on 4 vCPUs (AMD EPYC), summing to 25 s.", "BLYP relaxation, 2 runs (5 atoms): 10 s (400 k-points, 6 steps) and 14 s (864 k-points, 4 steps) on 4 vCPUs (AMD EPYC).", "BLYP single point with band energies (5 atoms, 400 k-points, bands at 199 k-points): 12 s on 4 vCPUs (AMD EPYC).", "Together these used 4.1 vCPU-minutes."]}}